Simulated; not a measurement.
{"material": "amorphous SiO₂/largely crystalline HfO₂ with an oxide layer of 50% Gd and 50% Ho", "family": "dipole layers between amorphous silica and largely crystalline hafnia", "design": {"dopant": "Ho", "codopant": "Gd", "share": 50}, "added_cations_1e14_per_cm2": {"Gd": 3.63, "Ho": 3.63}, "method": "Learned potentials made this structure. NEP89 quenched the two films, and PET-MAD relaxed them, and then, with every mass set to 25 u, melted the middle of the stack at 5000 K, held it at 3200 K for 4.5 ps, cooled it to 1400 K in 9 ps and then to 100 K, and relaxed it. r²SCAN in VASP at 420 eV (PAW, Γ point, dipole correction) then relaxed it for up to 12 steps, towards 0.12 eV/Å. Atoms tagged 0 stayed where the potentials put them, and those tagged 2 moved as one body. A threshold shift is the vacuum step of a blank, which is the same stack with a layer of HfO₂, less this stack's. The learned potential is poor for open 4f shells, so it melted Y in place of Gd, and only the DFT relaxation tells the two apart. There Gd is trivalent, with its 4f electrons held in the core, so their levels are left out of the gap. The learned potential is poor for open 4f shells, so it melted Y in place of Ho, and only the DFT relaxation tells the two apart. There Ho is trivalent, with its 4f electrons held in the core, so their levels are left out of the gap. Our DFT code has no PAW file of Eu, Gd or Yb with 4f in the core, so VASP calculated these cells. The undoped ones are our DFT code's.", "check_against_measurements": "This method missed its check: for six elements, differences between mean shifts were 0.32 V off, where 0.25 was allowed and predicting no change gives 0.44. That supports a large change's direction, and not its size. The other quantities are unchecked. Measured with Gd alone, in other stacks: about −0.35 V from a cap of unknown dose, though +0.11 V without the gate's silicon overlayer (Caraveo-Frescas et al., Applied Physics Letters, 2012). No measured shift was compared for Ho.", "limits": "There is no silicon channel, gate metal or fixed charge, and the layer was put at the interface by hand. The potentials have no explicit long-range electrostatics. PET-MAD's energies favour large dipoles more than r²SCAN's do, so it probably exaggerates differences between layers. The slab's free faces can set its gap. The melt's height is fixed by an assumed volume for each oxide, which the added thickness mostly repeats.", "note": "This is one small glass. Its step scatters from glass to glass by 0.6 to 1.2 V, depending on the layer, so only the mean of many is a prediction. A state's shares are of its weight inside VASP's PAW spheres, and another division would give other shares.", "caution": "Some of these results are doubtful; see the notes after them.", "zero_of_the_shifts": "The blank only adds HfO₂ to HfO₂, which should shift nothing, yet its vacuum step lies 0.26 ± 0.05 V from that of the stack with no layer, for an unknown cause. So the zero of these shifts is unsure by about that much, and those from the blank were mostly more negative than the measured ones.", "threshold_shift_of_all_cells_V": {"mean": -0.358, "standard_error": 0.07, "cells": 127, "mean_from_the_stack_with_no_layer": -0.099}, "r2SCAN": {"vacuum_step_hafnia_less_silica_eV": -0.89, "slab_gap_eV": 4.332, "highest_filled_state_shares": {"Si": 0.0, "O": 0.94, "Hf": 0.05, "Ho": 0.0, "Gd": 0.0}, "lowest_empty_state_shares": {"Si": 0.11, "O": 0.3, "Hf": 0.2, "Ho": 0.28, "Gd": 0.12}, "threshold_shift_V": -0.736, "largest_force_left_eV_per_angstrom": 0.248, "dopants": {"Gd": {"effective_coordination_number": 4.87, "oxygen_bond_angstrom": 2.274, "share_of_its_oxygens_on_Si": 0.43, "share_of_its_oxygens_on_Hf": 0.67}, "Ho": {"effective_coordination_number": 5.91, "oxygen_bond_angstrom": 2.277, "share_of_its_oxygens_on_Si": 0.42, "share_of_its_oxygens_on_Hf": 0.67}}, "Si_O_Si_bridges": 39, "oxygens_on_one_Si": 18, "O_O_bonds": 0}, "structure_from_the_learned_potentials": {"cell_angstrom": [10.5, 10.5, 29.0], "elements": "Si Si O O Si O O Si O Si Si Si O O O O Si Si O O O O Si O O O O O Si O Si O O O O O Si O Si O Si O O O O O O O O O Si O Si Si Si Si O Si O O O O O Si Si O O O O O O Si O O O O O O Hf O O O O O Hf O O Hf O Hf O O Hf O O O Hf Hf O Hf Hf O O Hf O O O O Hf Hf O Hf Hf Hf O O O O Hf O O O O O O O Hf O Hf Hf O O Hf O O O O Hf Hf Hf O Hf O O O Ho Gd Gd Gd O O O O O O Ho O O Gd Ho O O Ho O", "tags": "10011110111001011101001010100101101010011100011111101000111000010011101011221221211222222111112112122221121222212121111222111111212221212121112211111111111111111111", "positions_angstrom": [[9.92, 5.495, 11.828], [10.06, 7.42, 6.153], [2.42, 7.739, 7.291], [3.908, 8.153, 9.641], [3.112, 2.535, 15.929], [0.216, 3.381, 9.097], [5.956, 5.36, 9.871], [6.4, 3.985, 6.699], [0.366, 6.691, 11.07], [0.122, 8.403, 10.899], [6.361, 0.683, 12.59], [7.18, 6.887, 5.847], [9.618, 8.591, 7.205], [4.769, 0.833, 12.753], [2.889, 2.609, 8.216], [0.606, 9.194, 9.545], [9.462, 3.111, 10.083], [7.421, 5.094, 9.286], [6.654, 5.325, 5.757], [8.995, 8.493, 11.101], [2.307, 5.9, 5.496], [6.117, 7.909, 5.116], [4.839, 4.841, 10.92], [0.992, 3.598, 6.69], [3.888, 4.029, 9.929], [8.722, 7.001, 5.287], [7.05, 9.947, 13.344], [6.251, 1.048, 8.263], [8.091, 9.01, 7.57], [4.828, 5.255, 14.872], [3.432, 8.661, 8.142], [4.096, 6.207, 11.438], [1.99, 2.635, 14.739], [0.709, 1.144, 8.137], [8.129, 4.008, 10.196], [4.889, 4.062, 7.269], [7.861, 7.327, 10.943], [2.571, 5.163, 7.97], [4.986, 8.916, 5.741], [7.067, 2.028, 13.42], [1.51, 0.057, 9.119], [7.299, 3.884, 15.082], [0.806, 8.001, 5.249], [0.138, 6.085, 6.914], [6.625, 2.439, 6.118], [6.683, 0.696, 10.961], [8.758, 1.642, 9.741], [8.416, 6.142, 11.989], [10.122, 3.906, 11.43], [8.127, 6.549, 9.51], [4.608, 7.739, 11.069], [2.778, 10.134, 8.134], [8.042, 2.479, 14.757], [1.266, 2.675, 8.024], [3.678, 4.028, 8.336], [6.469, 0.862, 6.638], [3.827, 8.529, 12.242], [0.704, 9.098, 15.212], [0.179, 5.466, 13.265], [7.447, 4.266, 7.899], [7.717, 10.283, 6.582], [4.834, 8.659, 7.347], [3.55, 8.438, 5.054], [7.383, 0.693, 9.504], [1.484, 5.181, 6.744], [7.299, 7.582, 7.332], [1.061, 8.925, 12.105], [7.86, 9.679, 9.041], [8.18, 0.924, 20.248], [5.354, 0.035, 5.714], [7.836, 7.798, 16.072], [2.321, 7.546, 5.677], [0.173, 9.929, 18.876], [10.231, 4.528, 19.987], [3.673, 4.402, 23.894], [6.118, 7.897, 23.942], [0.195, 2.407, 18.536], [6.438, 6.145, 22.13], [7.554, 0.897, 22.41], [2.569, 4.431, 20.109], [3.717, 6.142, 21.934], [7.721, 7.878, 20.161], [2.536, 7.9, 20.302], [8.971, 9.644, 21.933], [7.555, 4.396, 22.416], [8.925, 7.897, 23.891], [3.672, 0.898, 23.885], [2.306, 7.894, 22.412], [6.113, 0.892, 23.935], [3.921, 6.132, 19.722], [5.15, 5.8, 17.833], [7.772, 1.388, 15.948], [8.936, 9.534, 19.828], [4.176, 7.819, 16.093], [8.919, 0.899, 23.886], [5.392, 2.718, 18.01], [3.73, 9.695, 16.331], [10.219, 6.144, 23.519], [10.254, 7.883, 20.181], [2.306, 4.396, 22.416], [4.971, 9.643, 23.514], [6.436, 2.647, 22.128], [1.191, 9.645, 22.132], [5.564, 3.666, 14.105], [2.906, 3.802, 16.951], [6.117, 4.392, 23.946], [5.324, 0.492, 19.382], [8.965, 2.65, 21.934], [4.968, 6.143, 23.522], [2.303, 0.897, 22.414], [3.716, 2.653, 21.935], [1.202, 8.052, 18.744], [7.558, 7.894, 22.415], [6.5, 4.359, 18.584], [1.187, 6.144, 22.125], [7.818, 9.798, 18.108], [7.842, 5.953, 18.168], [2.56, 6.369, 18.145], [9.154, 2.795, 19.826], [8.923, 4.402, 23.892], [3.719, 9.642, 21.929], [1.186, 2.645, 22.124], [2.706, 0.817, 20.291], [2.896, 9.41, 18.111], [5.16, 4.517, 20.042], [10.445, 6.478, 18.198], [3.643, 5.903, 16.289], [4.984, 7.923, 19.516], [10.218, 9.644, 23.521], [9.095, 6.197, 19.816], [0.868, 7.893, 23.942], [0.862, 0.897, 23.943], [4.968, 2.645, 23.52], [5.314, 3.993, 12.163], [0.866, 4.393, 23.942], [7.76, 4.397, 20.285], [3.675, 7.896, 23.884], [3.916, 9.67, 19.879], [10.217, 2.646, 23.518], [6.647, 1.072, 17.938], [10.397, 4.573, 16.318], [0.586, 4.013, 14.629], [6.442, 9.644, 22.122], [8.965, 6.147, 21.933], [5.628, 10.208, 16.602], [1.123, 4.518, 18.324], [0.606, 0.75, 17.312], [9.62, 6.649, 16.186], [3.917, 2.601, 19.717], [6.282, 7.78, 11.115], [2.749, 1.137, 16.714], [4.536, 2.397, 15.219], [2.083, 5.759, 14.965], [0.103, 7.848, 14.401], [2.225, 9.543, 14.691], [6.547, 7.765, 17.921], [7.871, 2.747, 18.3], [9.58, 2.707, 14.361], [2.829, 10.46, 12.356], [7.845, 9.771, 15.279], [2.051, 0.659, 10.507], [10.16, 10.324, 15.409], [1.873, 7.09, 13.179], [0.847, 8.468, 16.713]]}, "structure_after_r2SCAN": {"cell_angstrom": [10.5, 10.5, 29.0], "elements": "Si Si O O Si O O Si O Si Si Si O O O O Si Si O O O O Si O O O O O Si O Si O O O O O Si O Si O Si O O O O O O O O O Si O Si Si Si Si O Si O O O O O Si Si O O O O O O Si O O O O O O Hf O O O O O Hf O O Hf O Hf O O Hf O O O Hf Hf O Hf Hf O O Hf O O O O Hf Hf O Hf Hf Hf O O O O Hf O O O O O O O Hf O Hf Hf O O Hf O O O O Hf Hf Hf O Hf O O O Ho Gd Gd Gd O O O O O O Ho O O Gd Ho O O Ho O", "tags": "10011110111001011101001010100101101010011100011111101000111000010011101011221221211222222111112112122221121222212121111222111111212221212121112211111111111111111111", "positions_angstrom": [[9.968, 5.515, 11.838], [10.06, 7.42, 6.153], [2.42, 7.739, 7.291], [3.935, 8.164, 9.631], [3.593, 2.63, 15.649], [0.208, 3.398, 9.077], [5.932, 5.461, 9.712], [6.4, 3.985, 6.699], [0.429, 6.687, 11.05], [0.209, 8.412, 10.846], [6.547, 0.704, 12.571], [7.18, 6.887, 5.847], [9.618, 8.591, 7.205], [4.958, 0.756, 12.842], [2.889, 2.609, 8.216], [0.626, 9.192, 9.468], [9.449, 3.143, 10.065], [7.434, 5.134, 9.259], [6.654, 5.325, 5.757], [9.087, 8.506, 11.07], [2.307, 5.9, 5.496], [6.117, 7.909, 5.116], [4.9, 4.908, 10.831], [0.992, 3.598, 6.69], [3.892, 4.06, 9.93], [8.722, 7.001, 5.287], [7.321, 9.986, 13.25], [6.251, 1.048, 8.263], [8.091, 9.01, 7.57], [5.401, 5.527, 14.638], [3.432, 8.661, 8.142], [4.14, 6.243, 11.409], [2.389, 2.524, 14.525], [0.709, 1.144, 8.137], [8.103, 4.036, 10.193], [4.889, 4.062, 7.269], [7.935, 7.359, 10.933], [2.571, 5.163, 7.97], [4.986, 8.916, 5.741], [7.344, 2.089, 13.232], [1.514, 0.069, 9.107], [7.888, 4.0, 14.792], [0.806, 8.001, 5.249], [0.138, 6.085, 6.914], [6.625, 2.439, 6.118], [6.699, 0.713, 10.922], [8.76, 1.675, 9.702], [8.466, 6.175, 11.991], [10.125, 3.937, 11.396], [8.193, 6.558, 9.504], [4.684, 7.781, 11.044], [2.778, 10.134, 8.134], [8.426, 2.474, 14.52], [1.266, 2.675, 8.024], [3.678, 4.028, 8.336], [6.469, 0.862, 6.638], [3.926, 8.569, 12.222], [0.942, 9.095, 14.996], [0.236, 5.458, 13.264], [7.447, 4.266, 7.899], [7.717, 10.283, 6.582], [4.834, 8.659, 7.347], [3.55, 8.438, 5.054], [7.402, 0.708, 9.482], [1.484, 5.181, 6.744], [7.299, 7.582, 7.332], [1.251, 8.932, 11.951], [7.875, 9.685, 9.035], [8.457, 0.953, 19.776], [5.354, 0.035, 5.714], [8.131, 7.768, 15.772], [2.321, 7.546, 5.677], [0.521, 9.914, 18.508], [10.582, 4.533, 19.645], [4.018, 4.438, 23.48], [6.464, 7.932, 23.528], [0.617, 2.398, 18.252], [6.783, 6.18, 21.716], [7.9, 0.932, 21.996], [2.916, 4.504, 19.76], [4.062, 6.177, 21.52], [8.064, 7.896, 19.742], [2.869, 7.947, 19.907], [9.317, 9.68, 21.519], [7.901, 4.432, 22.002], [9.271, 7.933, 23.477], [4.017, 0.933, 23.471], [2.652, 7.93, 21.998], [6.458, 0.928, 23.521], [4.272, 6.18, 19.336], [5.505, 5.878, 17.463], [8.048, 1.436, 15.715], [9.301, 9.545, 19.431], [4.261, 7.875, 15.632], [9.265, 0.934, 23.472], [5.822, 2.735, 17.647], [4.135, 9.765, 15.97], [10.565, 6.18, 23.105], [10.573, 7.881, 19.788], [2.652, 4.432, 22.002], [5.317, 9.678, 23.099], [6.782, 2.682, 21.714], [1.537, 9.681, 21.718], [6.089, 3.937, 13.884], [3.312, 3.877, 16.676], [6.462, 4.427, 23.531], [5.623, 0.518, 19.016], [9.311, 2.686, 21.52], [5.314, 6.179, 23.107], [2.648, 0.932, 22.0], [4.061, 2.688, 21.521], [1.517, 8.018, 18.363], [7.903, 7.93, 22.001], [6.86, 4.403, 18.198], [1.533, 6.18, 21.71], [8.207, 9.791, 17.726], [8.209, 5.957, 17.774], [2.911, 6.398, 17.773], [9.535, 2.828, 19.444], [9.269, 4.438, 23.477], [4.065, 9.678, 21.515], [1.532, 2.681, 21.71], [2.992, 0.836, 19.878], [3.158, 9.475, 17.686], [5.505, 4.573, 19.627], [10.792, 6.401, 17.857], [3.997, 5.954, 15.934], [5.292, 7.983, 19.125], [10.564, 9.68, 23.107], [9.443, 6.193, 19.43], [1.214, 7.928, 23.527], [1.208, 0.932, 23.529], [5.314, 2.681, 23.106], [5.554, 4.065, 11.987], [1.212, 4.428, 23.528], [8.108, 4.433, 19.894], [4.021, 7.931, 23.47], [4.202, 9.708, 19.472], [10.563, 2.681, 23.104], [7.086, 1.108, 17.707], [10.829, 4.419, 16.053], [0.961, 3.902, 14.368], [6.788, 9.679, 21.708], [9.311, 6.182, 21.519], [6.041, 10.132, 16.348], [1.498, 4.535, 18.019], [1.221, 0.768, 17.032], [9.866, 6.502, 15.812], [4.234, 2.631, 19.263], [6.353, 7.793, 11.08], [3.416, 1.25, 16.508], [4.997, 2.709, 14.899], [2.503, 5.588, 14.526], [0.403, 7.869, 14.104], [2.412, 9.754, 14.573], [6.932, 7.794, 17.64], [8.278, 2.826, 17.927], [9.981, 2.55, 14.086], [2.935, 10.572, 12.351], [8.168, 9.778, 15.159], [2.036, 0.714, 10.478], [10.411, 10.309, 15.289], [2.083, 7.041, 12.915], [1.082, 8.308, 16.402]]}, "notes_on_the_results": {"known_limit": "Where our DFT code holds a lanthanide's 4f shell in the core, it uses pslibrary's PAW files with an added f projector. That projector was set by agreement with VASP, so a repeat in VASP isn't wholly independent. "}, "run_times": ["melt and quench of 2 cells with the learned potential PET-MAD, 64 runs (164 atoms): 2,110 to 5,670 s each on 4 vCPUs (AMD EPYC, Intel Xeon).", "r²SCAN relaxation in VASP, 128 runs (164 atoms): 1,532 to 10,243 s each on 16 vCPUs (AMD EPYC, Intel Xeon).", "HSE06 single point in VASP, 4 runs (164 atoms): 1,679 to 2,540 s each on 16 vCPUs (AMD EPYC, Intel Xeon)."]}